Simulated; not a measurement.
{"formula": "CsTl(BH4)2", "space_group": "R-3m", "property": "spin–orbit splittings at the band edges", "method": {"name": "r²SCAN with spin–orbit coupling", "program": "dft", "known_error": "In our tests on 11 semiconductors with no atom heavier than tellurium, r²SCAN's split-off energies were typically 5% under the measured ones (in Carrier and Wei, arXiv:cond-mat/0403409), while its gaps are usually too narrow, and its spin splittings have had only one test against measurement (Sakano et al., arXiv:1205.3005)."}, "notes": ["The bands, and so the gap, were made self-consistent with spin–orbit coupling, with no atom moved.", "The crystal has an inversion, which with time reversal keeps every level twofold, so no band's spins are split.", "Coordinates of k are in the reciprocal axes of the conventional cell.", "The remaining notes are on the crystal's structure and ground state.", "The gap in r²SCAN is typically 20 to 30% too narrow, by our tests.", "With spin–orbit coupling a gap in r²SCAN is usually too narrow, so it needn't be nearer the real one than the gap without."], "values": {"r²SCAN_gap_without_the_coupling_eV": 5.0, "r²SCAN_gap_with_the_coupling_eV": 4.57, "valence_top_at": "near k = (0.31, 0.31, 1.5)", "conduction_bottom_at": "zone-boundary point k = (0, 0, 1.5)", "valence_spin_splitting_meV": 0, "valence_spin_splitting_coefficient_α_eV_Å": 0, "conduction_spin_splitting_meV": 0, "conduction_spin_splitting_coefficient_α_eV_Å": 0}, "structure": {"cell": {"a": 5.018, "c": 24.082}, "sites": [["Cs", "3a", 0, 0, 0], ["Tl", "3b", 0, 0, 0.5], ["B", "6c", 0, 0, 0.2435], ["H", "6c", 0, 0, 0.2945], ["H", "18h", 0.1332, 0.8668, 0.7734]], "relaxed_in": "r²SCAN", "starting_structure": "a calculated one from the Alexandria database"}, "ground_state": {"method": "r²SCAN", "program": "dft", "energy_above_hull_meV_per_atom": 10, "magnetic_order": "none"}, "notes_on_the_results": {"notes": ["Without the coupling, neither edge is a threefold level that lies clear of the other bands, so no split-off energy is given."]}, "run_times": {"this_property": ["r²SCAN+SOC single point with band energies (12 atoms, 64 k-points, with a search for the band edges over many further k-points): 4 s on 16 vCPUs (AMD EPYC)."]}}